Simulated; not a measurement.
{"formula": "Y2MgInN", "space_group": "P4/mmm", "property": "electric field gradients and quadrupole couplings", "method": {"name": "r²SCAN", "program": "dft", "known_error": "In our tests on 74 crystals, 83 quadrupole couplings of various elements lay typically 10% from the measured ones, and within 25% four times in five, though small ones can be far off."}, "notes": ["The gradients are for atoms at rest. Vzz is the tensor's principal value of largest size. A coupling is the size of eQVzz/h, for the isotope's tabulated quadrupole moment Q (Stone, IAEA, INDC(NDS)-0833, 2021).", "Spin–orbit coupling is left out, which can move the gradients at and beside In. In our tests it moved some heavy elements' by next to nothing, and Bi's in Bi₂Se₃ by over half."], "caution": "Some of these results are doubtful; see the notes after them.", "values": {"sites": {"Y": {"Vzz_1e21_V_per_m2": -13.4, "asymmetry": 0.12}, "Mg": {"Vzz_1e21_V_per_m2": -2.67, "asymmetry": 0.0, "isotope": "25Mg", "quadrupole_coupling_size_MHz": 12.9, "highest_NQR_line_MHz": 3.86}, "In": {"Vzz_1e21_V_per_m2": -2.99, "asymmetry": 0.0, "Vzz_axis": "along c", "isotope": "115In", "quadrupole_coupling_size_MHz": 55.8, "highest_NQR_line_MHz": 9.3}, "N": {"Vzz_1e21_V_per_m2": 2.81, "asymmetry": 0.0, "isotope": "14N", "quadrupole_coupling_size_MHz": 1.39, "highest_NQR_line_MHz": 1.04}}}, "structure": {"cell": {"a": 4.823, "c": 4.391}, "sites": [["Y", "2e", 0, 0.5, 0.5], ["Mg", "1a", 0, 0, 0], ["In", "1c", 0.5, 0.5, 0], ["N", "1b", 0, 0, 0.5]], "relaxed_in": "r²SCAN", "starting_structure": "a calculated one from the Alexandria database"}, "ground_state": {"method": "r²SCAN", "program": "dft", "energy_above_hull_meV_per_atom": 84, "magnetic_order": "none"}, "notes_on_the_results": {"notes": ["By Löwdin's projections, In's p orbital along the axis of Vzz holds 0.92 electrons, and the two across it 1.06 each on average. These counts move charge from anions to cations, so they compare only between sites with like neighbours, and to about 0.03 electron. In our tests an imbalance of under 0.2 electron followed the gradient poorly.", "At Y, Mg and N, a coarser mesh of k-points may change the gradient by up to a quarter, or by 0.04 × 10²¹ V/m² where it is small."]}, "run_times": {"this_property": ["r²SCAN single point with electric field gradients, 2 runs (5 atoms): 16 s (1,800 k-points) and 24 s (3,744 k-points) on 4 vCPUs (AMD EPYC).", "r²SCAN single point (5 atoms, 800 k-points): 13 s on 4 vCPUs (AMD EPYC).", "Together these used 3.5 vCPU-minutes."]}}